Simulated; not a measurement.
{"formula": "Sr2SeBr2F", "space_group": "Ibam", "property": "relaxed structure and formation energy", "method": {"name": "r²SCAN+rVV10", "program": "dft"}, "notes": ["A learned potential took the relaxation's first steps, and DFT finished it. No distortion of lower symmetry was looked for, except any that an order of spins or orbitals brings, so the crystal may be unstable against one.", "The hull is built from a list of measured and predicted phases of these elements, in the same method. Most of those were relaxed by a learned potential and then loosely by DFT, which in a few left the potential's cell as it was.", "The states at the Fermi level are averaged over about 0.1 eV.", "Our list of phases has no other structure of this formula, so none was compared.", "Without a U, r²SCAN+rVV10 can turn an insulating oxide or halide with moments into a metal.", "r²SCAN+rVV10 can give a metal moments that are too large, or that the real one lacks, and can choose the wrong order."], "caution": "Some of these results are doubtful; see the notes after them.", "values": {"formation_energy_eV_per_atom": -2.649, "energy_above_hull_meV_per_atom": 70, "cohesive_energy_eV_per_atom": 4.39, "band_gap_eV": 0.0, "states_at_fermi_level_per_eV_per_atom": 0.17, "unenhanced_sommerfeld_coefficient_mJ_per_K2_per_mol_of_atoms": 0.41, "density_g_per_cm3": 4.51, "volume_Å3_per_atom": 26.55, "magnetic_order": "ferromagnetic", "kind_of_order_is_decided_in_this_method": false, "net_moment_μB_per_formula_unit": 0.1, "dimensions_of_bonding": 3, "is_polar": false, "nearest_neighbours_Å": {"Sr–F": 2.52, "Se–Se": 2.84, "Sr–Br": 3.05}, "neighbours": {"Sr": "2 F at 2.52 Å (68° apart), 4 Br (1 at 3.05, 2 at 3.10 and 1 at 3.18 Å) and 2 Se at 3.19 Å", "Se": "2 Se at 2.84 Å (180° apart) and 4 Sr at 3.19 Å", "Br": "4 Sr (1 at 3.05, 2 at 3.10 and 1 at 3.18 Å)", "F": "4 Sr at 2.52 Å"}, "lowest_mixture_of_other_formulas": [{"formula": "SrBrF", "space_group": "P4/nmm", "share_of_atoms": 0.5, "formation_energy_eV_per_atom": -3.429, "structure_is_from": "the Materials Project"}, {"formula": "SrBr2", "space_group": "P4/n", "share_of_atoms": 0.25, "formation_energy_eV_per_atom": -2.424, "structure_is_from": "the Materials Project"}, {"formula": "SrSe", "space_group": "Fm-3m", "share_of_atoms": 0.167, "formation_energy_eV_per_atom": -2.388, "structure_is_from": "the Materials Project"}, {"formula": "Se", "share_of_atoms": 0.083}], "energy_above_that_mixture_meV_per_atom": 70}, "structure": {"cell": {"a": 7.809, "b": 14.389, "c": 5.67}, "sites": [["Sr", "8j", 0.1875, 0.3968, 0], ["Se", "4a", 0, 0, 0.25], ["Br", "8j", 0.1689, 0.6902, 0], ["F", "4b", 0.5, 0, 0.25]], "relaxed_in": "r²SCAN+rVV10", "before_relaxation": {"source": "a calculated one from the Alexandria database", "space_group": "Ibam", "cell": {"a": 7.875, "b": 14.905, "c": 5.689}, "sites": [["Sr", "8j", 0.1876, 0.3963, 0], ["Se", "4a", 0, 0, 0.25], ["Br", "8j", 0.1691, 0.6904, 0], ["F", "4b", 0.5, 0, 0.25]]}}, "notes_on_the_results": {"notes": ["Through its 2 Se, 4 Br and 2 F, Sr shares faces with 2 Sr, edges with 6 Sr, and corners with 6 Sr.", "The formation energy is relative to fcc Sr (ferromagnetic in r²SCAN+rVV10, unlike the real metal; the moments lower that metal by about 8 meV per Sr atom), trigonal Se, solid Br₂ and F₂ molecules.", "The magnetic order is undecided, since no order with opposed spins was tried.", "Its electrons could fill whole bands, but these overlap the next by at least 0.85 eV."], "on_the_method": {"known_error": "On compounds with a large volume per atom in our tests, it missed measured formation enthalpies by 0.06 eV per atom and volumes by 1.7% on average. Its competing phases and elements may have used any of our builds. Put on one zero, their energies agreed within 0.13 meV per atom in nine of ten, but about one magnetic run in fifty ended in another state."}}, "run_times": {"relaxation_and_ground_state": ["The learned potential PET-MAD, first guess at the structure, which DFT may not use (12 atoms): 11 s on 4 vCPUs (AMD EPYC).", "r²SCAN+rVV10 single point, 4 runs (12 atoms): from 14 s (72 k-points, light settings) to 23 s (72 k-points, spin-polarised, light settings) on 4 vCPUs (Intel Xeon), summing to 83 s.", "r²SCAN+rVV10 single point, 2 runs (12 atoms, 300 k-points): 11 s and 24 s (spin-polarised) on 16 vCPUs (Intel Xeon).", "r²SCAN+rVV10 relaxation, 2 runs (12 atoms, 120 k-points, spin-polarised, 5 steps): 17 to 22 s each on 16 vCPUs (Intel Xeon).", "r²SCAN+rVV10 single point with band energies (12 atoms, 300 k-points, bands at 132 k-points, spin-polarised): 38 s on 16 vCPUs (Intel Xeon).", "Together these used 36 vCPU-minutes."]}}